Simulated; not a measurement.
{"formula": "Tl2SmTbS4", "space_group": "P2/m", "property": "relaxed structure and formation energy", "method": {"name": "r²SCAN+rVV10", "program": "our DFT code"}, "notes": ["A learned potential took the relaxation's first steps, and DFT finished it. No distortion of lower symmetry was looked for, except any that an order of spins or orbitals brings, so the crystal may be unstable against one.", "The values with spin–orbit coupling rest on a further run, with no atom moved. All the others leave it out. In our tests on six compounds, our DFT code and VASP differed by 0.01 eV per atom on average in the coupling's effect on the formation energy.", "The hull is built from a list of measured and predicted phases of these elements, in the same method. Most of those were relaxed by a learned potential and then loosely by DFT, which in a few left the potential's cell as it was.", "A label such as Tl1 counts that element's sites, in the structure's order.", "Our list of phases has no other structure of this formula, so none was compared.", "Sm and Tb are calculated as trivalent, with their 4f electrons held in the core, so those moments and levels are left out. Their PAW files are pslibrary's, regenerated with an added f projector that was set by agreement with VASP.", "Holding 4f in the core leaves false steps in formation energy from one lanthanide to the next. The energy above the hull mostly cancels these steps. A frozen 4f shell overstates the lanthanides' contraction. In our r²SCAN tests against measured cells, insulators' volumes were typically 2% too large with Pr or Nd and 1 to 2% too small with Dy to Tm, against 0.5% too large with Y, La or Lu. Sm's empty 4f level may really lie below the conduction band, and narrow the gap.", "The gap in r²SCAN+rVV10 is typically 20 to 30% too narrow, by our tests.", "Its values with spin–orbit coupling are our DFT code's without it, plus the changes that VASP finds in r²SCAN, since our DFT code can't add it with our PAW files that hold 4f electrons in the core."], "structure": {"cell": {"a": 7.004, "b": 4.043, "c": 7.806, "beta": 107.4}, "sites": [["Tl", "1a", 0, 0, 0], ["Tl", "1e", 0.5, 0.5, 0], ["Sm", "1f", 0, 0.5, 0.5], ["Tb", "1g", 0.5, 0, 0.5], ["S", "2m", 0.2386, 0, 0.7037], ["S", "2n", 0.27, 0.5, 0.2981]], "relaxed_in": "r²SCAN+rVV10", "before_relaxation": {"source": "a calculated one from the Alexandria database", "space_group": "P2/m", "cell": {"a": 7.082, "b": 4.088, "c": 7.873, "beta": 107.43}, "sites": [["Tl", "1a", 0, 0, 0], ["Tl", "1e", 0.5, 0.5, 0], ["Sm", "1f", 0, 0.5, 0.5], ["Tb", "1g", 0.5, 0, 0.5], ["S", "2m", 0.2377, 0, 0.7013], ["S", "2n", 0.2708, 0.5, 0.3005]]}}, "values": {"formation_energy_eV_per_atom": -1.72, "energy_above_hull_meV_per_atom": 1, "band_gap_eV": 1.76, "gap_is_direct": false, "least_direct_gap_eV": 1.84, "density_g_per_cm3": 6.66, "volume_Å3_per_atom": 26.37, "magnetic_order_without_4f_moments": "none", "formation_energy_with_spin_orbit_eV_per_atom": -1.684, "band_gap_with_spin_orbit_eV": 1.7, "least_direct_gap_with_spin_orbit_eV": 1.83, "dimensions_of_bonding": 3, "is_polar": false, "nearest_neighbours_Å": {"Tb–S": 2.76, "Sm–S": 2.8, "Tl–S": 3.2}, "neighbours": {"Tl1": "6 S at 3.23 Å [TlS₆ octahedron, angles 77 to 103°]", "Tl2": "6 S at 3.20 Å [TlS₆ octahedron, angles 77 to 103°]", "Sm": "6 S at 2.80 Å [SmS₆ octahedron, angles 86 to 94°]", "Tb": "6 S (2 at 2.76 and 4 at 2.77 Å) [TbS₆ octahedron, angles 86 to 94°]", "S1": "1 Tb at 2.76 Å, 2 Sm at 2.80 Å and 3 Tl (2 at 3.20 and 1 at 3.23 Å)", "S2": "2 Tb at 2.77 Å, 1 Sm at 2.80 Å and 3 Tl (1 at 3.20 and 2 at 3.23 Å)"}, "lowest_mixture_of_other_formulas": [{"formula": "TlSmS2", "space_group": "R-3m", "share_of_atoms": 0.5, "formation_energy_eV_per_atom": -1.707, "structure_is_from": "the Materials Project"}, {"formula": "TlTbS2", "space_group": "R-3m", "share_of_atoms": 0.5, "formation_energy_eV_per_atom": -1.734, "structure_is_from": "the Materials Project"}], "energy_above_that_mixture_meV_per_atom": 1}, "notes_on_the_results": {"notes": ["Through its 6 S, Tl1 shares edges with 6 Tl, 4 Sm and 2 Tb, and corners with 6 Tb. Through its 6 S, Tl2 shares edges with 6 Tl, 2 Sm and 4 Tb, and corners with 6 Sm. Through its 6 S, Sm shares edges with 6 Tl, 2 Sm and 4 Tb, and corners with 6 Tl. Through its 6 S, Tb shares edges with 6 Tl, 4 Sm and 2 Tb, and corners with 6 Tl.", "The formation energy is relative to hcp Tl, rhombohedral Sm, hcp Tb (taken without spin, though weak 5d moments would lower that metal by about 20 meV per atom in r²SCAN with 4f frozen) and orthorhombic S₈.", "No moments survive from a start with parallel spins.", "The band gap is indirect, from the zone-boundary point k = (0, 0, 0.5) to the zone-boundary point k = (0.5, 0.5, −0.5). The least direct gap lies at the zone-boundary point k = (0, 0, 0.5). Here k is in the reciprocal axes of the conventional cell.", "In VASP's r²SCAN, the gap with spin–orbit coupling is 1.76 eV, against 1.82 eV without it."], "on_the_method": {"known_error": "On compounds with a large volume per atom in our tests, it missed measured formation enthalpies by 0.06 eV per atom and volumes by 1.7% on average. Its competing phases and elements may have used any of our builds. Put on one zero, their energies agreed within 0.13 meV per atom in nine of ten, but about one magnetic run in fifty ended in another state."}}, "run_times": {"relaxation_and_ground_state": ["The learned potential PET-OMat, first guess at the structure, which DFT may not use (8 atoms): 5 s on 4 vCPUs (AMD EPYC).", "Our DFT code, r²SCAN+rVV10 single point (8 atoms, 48 k-points, spin-polarised): 7 s on 4 vCPUs (AMD EPYC).", "Our DFT code, r²SCAN+rVV10 relaxation (8 atoms, 48 k-points, 5 steps): 15 s on 4 vCPUs (Intel Xeon).", "Our DFT code, r²SCAN+rVV10 relaxation (8 atoms, 200 k-points, 3 steps): 9 s on 16 vCPUs (Intel Xeon).", "Our DFT code, r²SCAN+rVV10 single point with band energies (8 atoms, 48 k-points, bands at 112 k-points): 8 s on 16 vCPUs (Intel Xeon).", "Our DFT code, r²SCAN+rVV10 single point with band energies (8 atoms, 48 k-points, bands at 33 k-points): 8 s on 4 vCPUs (Intel Xeon)."]}}